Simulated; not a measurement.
{"formula": "V2MoMn", "space_group": "Fm-3m", "property": "orbital make-up of the electronic states", "method": {"name": "r²SCAN, with Löwdin's projections of the states", "program": "our DFT code", "known_error": "In our tests on 61 crystals, our DFT code and VASP agreed within 0.05 eV on a centre and 1 point on a share nine times in ten, but another choice of orbitals often changes a share by 10 to 60% of itself, and typically moves a centre by 0.1 eV, or by 0.3 for an early metal's d and 0.7 for a metal's p."}, "notes": ["Our DFT code projects the states on free atoms' orbitals, made orthogonal by Löwdin's method, and our own script averages over energy, so counts and shares are approximate.", "A shell's centre is the mean energy of the middle 80% of its filled states, over all its element's atoms, and its marks are the means around their 10% and 90% points. Its count includes its share of the bonds, so a formally empty shell has one too.", "Energies are from the Fermi level, and states are counted down to −12 eV, or −17 for V 3d and Mo 4d. A shell may have gaps between its marks, so its centre is a mean and needn't be a level. Weight in a distant band can pull a mark far out, and the centre too.", "Densities of states are of both spins, and are converged to about 5%, except beside narrow peaks and in dips. Those at the Fermi level are averaged over about 0.1 eV, so beside a steep edge they take in its tail.", "The rest of the states lies in shells that aren't named, such as most elements' outer s, or in no orbital, as between the atoms. Most metals' empty p shells aren't projected on, so their neighbours' counts and shares take in part of that weight.", "The remaining notes are on the crystal's structure and ground state.", "r²SCAN can give a metal moments that are too large, or that the real one lacks, and can choose the wrong order."], "structure": {"cell": {"a": 6.025}, "sites": [["V", "8c", 0.25, 0.25, 0.25], ["Mo", "4a", 0, 0, 0], ["Mn", "4b", 0.5, 0.5, 0.5]], "relaxed_in": "r²SCAN", "starting_structure": "a calculated one from the Alexandria database"}, "values": {"filled_shells": {"V 3d": {"electrons_per_atom": 3.9, "centre_eV": -1.72, "lower_mark_eV": -3.5, "upper_mark_eV": -0.4}, "Mo 4d": {"electrons_per_atom": 5.6, "centre_eV": -2.13, "lower_mark_eV": -3.9, "upper_mark_eV": -0.8}, "Mn 3d": {"electrons_per_atom": 5.7, "centre_eV": -2.27, "lower_mark_eV": -3.6, "upper_mark_eV": -0.7}}, "states_at_the_fermi_level_per_eV_per_atom": 0.48, "mean_states_per_eV_per_atom_in_ranges_from_the_fermi_level": {"−1.5 to 0 eV": 1.38, "−0.3 to 0 eV": 0.72, "0 to 0.3 eV": 0.41, "0 to 1.5 eV": 0.64}, "shares_at_the_fermi_level_percent": {"V 3d": 50, "Mn 3d": 16, "Mo 4d": 11, "the rest": 23}, "states_at_the_fermi_level_per_eV_per_atom_of_its_element": {"V 3d": 0.47, "Mo 4d": 0.21, "Mn 3d": 0.31}}, "ground_state": {"method": "r²SCAN", "program": "our DFT code", "energy_above_hull_meV_per_atom": 27, "magnetic_order": "ferrimagnetic"}, "notes_on_the_results": {"notes": ["Within 1.5 eV of the Fermi level the density of states, per eV and atom and averaged over about 0.1 eV, is highest (1.82) at −1.10 eV. It stays above half of that from −2.12 to −0.23 eV, which reaches beyond those 1.5 eV. Within 1.5 eV of the Fermi level it is lowest (0.38) at +0.25 eV."]}, "run_times": {"this_property": ["Our DFT code, r²SCAN single point with density of states (4 atoms, 10×10×10 k-mesh, 19×19×19 k-mesh for the density of states, spin-polarised): 27 s on 4 vCPUs (AMD EPYC)."]}}